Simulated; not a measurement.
{"formula": "ZnSiO3", "space_group": "C2/c", "property": "point defect", "of": {"defect": "N on O's site", "site": ["O", "8f", 0.1448, 0.4735, 0.4737]}, "method": {"name": "r²SCAN supercell at one k-point, searched from several starting structures in PBEsol, corrected for its size, and set against HSE06's band edges", "program": "VASP 6.6.1, with our DFT code for the band edges and the permittivity, and pydefect 0.10.1 for the correction", "known_error": "Twenty-four acceptors' levels were 0.26 eV from measured ones on average, and mostly too deep; formation energies were 0.5 eV off for Schottky and Frenkel pairs, nearly all in halides, and a like calculation of neutral oxygen vacancies was 0.8 eV off."}, "notes": ["Each charge's spin was chosen in PBEsol, at a k-point that splits degenerate levels, so a higher one may be the true one. Only the nearest neighbours are listed, so longer bonds may be left out. HSE06 often makes so wide a gap too narrow, by a few tenths of an eV or, in the widest, by over 2 eV, so levels may lie further from one edge or both than is given, and one just inside the true gap may be missed. The edges' error also passes into the formation energies of charged states, and of those with a shallow or localised carrier.", "The remaining notes are on the crystal's structure and ground state.", "The measured crystal that matches it was made under high pressure, and may be only metastable at normal pressure.", "The gap in r²SCAN is typically 20 to 30% too narrow, by our tests."], "structure": {"cell": {"a": 9.8, "b": 9.204, "c": 5.294, "beta": 111.72}, "sites": [["Zn", "4e", 0, 0.109, 0.25], ["Zn", "4e", 0, 0.766, 0.25], ["Si", "8f", 0.1976, 0.4154, 0.2334], ["O", "8f", 0.1207, 0.2606, 0.1253], ["O", "8f", 0.1231, 0.0865, 0.644], ["O", "8f", 0.1448, 0.4735, 0.4737]], "relaxed_in": "r²SCAN", "starting_structure": "a measured one from the Crystallography Open Database"}, "values": {"host_band_gap_eV": 5.54, "stable_charges": [1, 0, -1], "transition_levels": [{"charges": "+1/0", "above_valence_band_eV": 1.15, "below_conduction_band_eV": 4.4}, {"charges": "0/-1", "above_valence_band_eV": 2.36, "below_conduction_band_eV": 3.19}], "formation_energy_with_fermi_level_at_valence_band_top_eV": {"+1": 1.51, "0": 2.65, "-1": 5.01}, "formation_energy_with_fermi_level_in_mid_gap_eV": 2.24, "growth_for_these_energies": {"favours_the_defect": "most", "chemical_potentials_from_elements_at_0_K_eV": {"N": -1.03, "O": -3.39}, "in_equilibrium_with": ["the phases into which the crystal would decompose, in its place", "N₂ gas at 1000 K and 1 bar", "elemental Zn", "solid SiO₂ from the Materials Project"]}, "unpaired_electrons": {"+1": 2, "0": 1, "-1": 0}, "capture_of_a_carrier": {"charge_before": 0, "captures": "electron", "zero_phonon_line_eV": 3.19, "relaxation_energy_eV": 1.28, "mean_phonon_energy_meV": 81, "huang_rhys_factor": 15.8, "classical_barrier_to_nonradiative_capture_eV": 0.71, "emission_peak_if_radiative_eV": 1.91, "emission_width_at_300_K_eV": 0.79}}, "ground_state": {"method": "r²SCAN", "program": "our DFT code", "energy_above_hull_meV_per_atom": 28, "magnetic_order": "none"}, "notes_on_the_results": {"notes": ["Charges from +1 to −1 were calculated, in a supercell of 80 atoms whose images lie 9.8 Å apart. There, at one mean-value k-point, away from Γ, VASP relaxed ten defect structures with PBEsol, and then, with r²SCAN, the best at each charge that the defect held. A relaxation stops, often at its first step in the second functional, once it is predicted to gain under 4 meV more in the first or 8 meV in the second, and that gain is counted. One that runs out of steps may have up to 50 meV left. The size correction (after Kumagai and Oba) uses a static permittivity of 6.1 to 9.9 by axis. Of three sites it is on the one that is lowest at a charge of −1, by 0.07 and 0.41 eV in PBEsol. Its other charges were started only there, and on another site its levels may differ.", "Aligned by the mean electrostatic potential, HSE06's valence-band top lies 0.98 eV below r²SCAN's, and its conduction-band bottom 0.37 eV above r²SCAN's, whose gap is 4.19 eV with the supercell's settings. Unless it is said below, a deep level stays put while those edges move, so its depth changes by that edge's shift.", "At a charge of −1, it has 2 Si at 1.68 Å and 1 Zn at 2.00 Å, where O had 2 Si at 1.63 Å, and lies 0.4 Å off the site, and one Zn atom has moved 0.9 Å towards the defect's site. At a charge of 0, with one unpaired electron and 74% of the atoms' spin on one N, it has 2 Si at 1.77 Å and 1 Zn at 2.14 Å, where O had 2 Si at 1.63 Å, and lies 0.4 Å off the site, and one Zn atom has moved 0.8 Å towards the defect's site. At a charge of +1, with two unpaired electrons and 64% of the atoms' spin on one N, it has 2 Si at 1.77 Å, where O had 2 Si at 1.63 Å.", "These energies put the crystal 28 meV per atom above its competing phases of other formulas, which is within the functional's error, so it is taken as level with them, which narrows the chemical potentials' range or fixes them.", "At a charge of 0 the defect can capture an electron from the conduction-band bottom, which frees 3.19 eV. The atoms then move, by 2.4 amu^½ Å in mass-weighted distance, and give 1.28 eV to phonons, so the emission peaks at 1.91 eV. Of that relaxation, 0.42 eV is the correction for the cell's size, mostly for the ions' polarisation beyond it. The motion and its forces are only those within the cell. By the forces that set off that motion, the phonons' mean energy is 81 meV, and so the Huang–Rhys factor is 16. That makes the band 0.76 eV wide at half its height in the cold, and 0.79 eV at 300 K. The two states' parabolas cross 0.71 eV up, which is the classical barrier to capture without light. Any error in HSE06's gap passes into these energies. Stiff modes rule the phonons' mean energy, so the Huang–Rhys factor is a lower bound. In our tests in GaN, this method's emission peaks were 0.15 to 0.9 eV too low.", "N₂ and O₂ are taken as no richer than at 1000 K and 1 bar, and all else is at 0 K. With the Fermi level less than 0.53 eV below the conduction-band bottom its energy is below zero, so it would form until it had pushed the Fermi level back."]}, "run_times": {"this_property": ["Our DFT code, r²SCAN single point (20 atoms, 45 k-points): 14 s on 4 vCPUs (Intel Xeon Platinum 8259CL).", "Our DFT code, HSE06 single point with band energies (20 atoms, 24 k-points, bands at 1 k-point): 40 s on 16 vCPUs (AMD EPYC).", "Our DFT code, r²SCAN single point with band energies (20 atoms, 90 k-points, bands at 4 k-points): 15 s on 4 vCPUs (AMD EPYC).", "Our DFT code, r²SCAN DFPT Γ-point phonons, permittivity and Born charges with their ground state (20 atoms, 45 k-points, further k-points of its own for the field's response): 4 s on one H100 GPU.", "pydefect, finite-size charge corrections, 11 runs: 2 to 3 s each on 4 vCPUs (AMD EPYC), summing to 25 s.", "Its runs, timed or not, include those on the perfect crystal, and any on an element, but not those behind its hull of competing phases."]}}